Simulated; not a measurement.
{"conductor": "Pt (fcc)", "space_group": "Fm-3m (225)", "shape": "a free-standing wire along [111]", "atoms_in_the_bare_cut's_repeat": "Pt12", "nominal_diameter_nm_at_PBEsol's_lattice": 0.58, "series": ["The wires of Pt (fcc) along [111]"], "about": "The ballistic conductance counts the channels that are open along the current, with the atoms at rest. It's the most that this perfect periodic structure could pass, with ideal contacts, and isn't a resistivity: a real line conducts far less once it's longer than a mean free path, and roughness can scatter its surface's states most.", "method": "Plane-wave PAW DFT in VASP, in PBEsol, r²SCAN and RPBE, at 450 eV, with the datasets Pt, about 11 Å of vacuum and no dipole correction. The structure is PBEsol's, and in r²SCAN and RPBE it's scaled evenly to that method's own bulk volume, without being relaxed again. The self-consistent run, which gives the work function, has a Gaussian smearing of 0.06 eV, and k-points that span 60 Å or more. In its fixed potential we took the bands and their slopes at 40 k-points in PBEsol, on a mesh that is 4 times as fine near the Fermi level. Our own script then continued each level linearly across its cell of that mesh, found the chemical potential at 300 K, and averaged the number of open channels over the electrons' energies. The bulk's values are calculated likewise, along the same direction. The nominal diameter and cross-section are those of a cylinder that holds the conductor's atoms at the bulk's mean volume for an atom. The excess energy is at 0 K, over as much of the bulk crystal as its atoms make. 1 fΩ m² is 10⁻¹⁵ Ω m², and one quantum is 77.5 µS.", "structure_found_by": "Of the round cuts of about this diameter through the crystal, we took the one that breaks the fewest bonds for its girth, by a count of bonds and not by DFT. It keeps PBEsol's bulk lattice along its axis, in the shortest repeat. PBEsol relaxed all its atoms, both as cut and from a shaken start with no symmetry. The shaken one ended no lower, to within 5 meV, so PBEsol then relaxed the other. Longer repeats and other packings weren't searched, so it needn't be the lowest form, and a real wire might reconstruct or break up. PBEsol's relaxation has 0.1 eV of smearing, and k-points that span 40 Å or more. With those it also tried a start with parallel moments and one with mixed signs. The cell is 0.014 eV lower with moments, so it was relaxed again with them, and the other methods start from those. Each method's final run also started from larger moments, whose state is taken, with no further relaxation, if it's over 3 meV lower. PBEsol was also searched again with its final run's settings, from parallel and mixed moments, and the lowest settled state is taken if it's over 3 meV lower, in that method alone and with no further relaxation. Another magnetic order may be lower still.", "tests": "Our sums gave free electrons' exact conductance within 1% in one, two and three dimensions, but they can miscount at a node or a small gap, usually upwards, unless the mesh there is very fine. Several metals' bulk conductances are within about 1% of those that a second code, our DFT code, gave by another method, and CoSi's and CuAl2's within 3%. A finer mesh moved most tested bulks' by at most about 1%. In six wires, of Cu, Ru, Mo, NiAl, CoSi and NbAs, a cutoff of 600 eV, 5 Å more vacuum or denser k-points in the self-consistent run moved r²SCAN's conductance by at most 1.3%, its excess energy by 0.2% and its work function by 0.09 eV (2%). Two other settings matter more. ", "lab_check": "The conductance hasn't been checked against measurements. The work functions missed our check, on 24 clean faces of ten elements, in films of 1.5 nm or more, against Derry, Kern and Worth's recommended values (as arXiv:1902.07811 quotes them). On average r²SCAN's were 0.28 eV (5.9%) off, PBEsol's 0.20 eV (4.2%) and RPBE's 0.41 eV (8.7%), mostly too low, where our mark was 5%. Their changes between faces were 38 to 43% off, against a mark of 35%, though about 89% had the right sign.", "doubts": ["Some of these results are doubtful; see the notes after them."], "results": {"PBEsol": {"ballistic_conductance_along": {"[111]": {"in_quanta_of_2e2_over_h": 4.67, "per_area_of_the_cross_section_per_fOhm_m2": 1.36, "the_bulk's_per_fOhm_m2": 2.11, "over_the_bulk's": 0.646, "quanta_with_the_chemical_potential_shifted_by_eV": {"-0.2": 5.31, "-0.1": 5.37, "+0.1": 4.53, "+0.2": 4.73}, "percent_in_the_up_spin": 51, "conductivity_over_the_bulk's_if_all_states_had_one_lifetime": 0.309}}, "density_of_states_at_the_chemical_potential_per_eV_and_atom_of_the_conductor": 2.51, "the_bulk's_density_of_states": 2.0, "work_function_eV": 5.39, "excess_energy_eV_per_atom": 1.65, "excess_energy_per_nominal_surface_J_m2": 2.56, "moments_in_the_atoms'_spheres_muB": {"least": 0.25, "most": 0.34, "sum": 3.78}}, "r²SCAN": {"lengths_scaled_by": 1.0068, "ballistic_conductance_along": {"[111]": {"in_quanta_of_2e2_over_h": 2.94, "per_area_of_the_cross_section_per_fOhm_m2": 0.845, "the_bulk's_per_fOhm_m2": 2.0, "over_the_bulk's": 0.422, "quanta_with_the_chemical_potential_shifted_by_eV": {"-0.2": 3.12, "-0.1": 3.75, "+0.1": 3.75, "+0.2": 3.71}, "percent_in_the_up_spin": 56, "conductivity_over_the_bulk's_if_all_states_had_one_lifetime": 0.372}}, "density_of_states_at_the_chemical_potential_per_eV_and_atom_of_the_conductor": 0.948, "the_bulk's_density_of_states": 1.97, "work_function_eV": 5.2, "excess_energy_eV_per_atom": 1.496, "excess_energy_per_nominal_surface_J_m2": 2.29, "moments_in_the_atoms'_spheres_muB": {"least": 0.62, "most": 0.7, "sum": 8.1}}, "RPBE": {"lengths_scaled_by": 1.0189, "ballistic_conductance_along": {"[111]": {"in_quanta_of_2e2_over_h": 4.85, "per_area_of_the_cross_section_per_fOhm_m2": 1.36, "the_bulk's_per_fOhm_m2": 1.99, "over_the_bulk's": 0.684, "quanta_with_the_chemical_potential_shifted_by_eV": {"-0.2": 3.62, "-0.1": 4.5, "+0.1": 3.99, "+0.2": 4.04}, "percent_in_the_up_spin": 40, "conductivity_over_the_bulk's_if_all_states_had_one_lifetime": 0.392}}, "density_of_states_at_the_chemical_potential_per_eV_and_atom_of_the_conductor": 2.16, "the_bulk's_density_of_states": 2.21, "work_function_eV": 5.15, "excess_energy_eV_per_atom": 1.203, "excess_energy_per_nominal_surface_J_m2": 1.8, "moments_in_the_atoms'_spheres_muB": {"least": 0.52, "most": 0.57, "sum": 6.57}}, "PBEsol+SOC": {"no_result": "It's magnetic in PBEsol, and we added spin–orbit coupling only where there are no moments."}}, "agreement_on_the_conductance_per_area": {"[111]": {"range_across_methods_as_percent_of_their_mean": 43, "it_is": "below the bulk's in every method"}}, "inside_the_wire": {"about": "In PBEsol. The shares of the conductance along [111] weigh each state by its projections on the atoms' spheres, which favour d orbitals.", "a_bond_joins_atoms_of_the_ideal_cut_within_A": 3.32, "percent_of_the_bulk's_bonds_lost": 46, "mean_change_in_a_bond's_length_percent": -2.4, "widest_distance_across_between_nuclei_A": 4.3, "percent_of_atoms_that_lost_a_bond": 100, "percent_of_the_conductance_on_those": 100}, "structure_in_PBEsol": {"repeat_A": [[6.7847, 0.0, 0.0]], "currents'_directions": {"[111]": [1.0, 0.0, 0.0]}, "atoms_A": [["Pt", 0.0, 2.87, 6.247], ["Pt", 4.523, 3.975, 8.161], ["Pt", 2.262, 5.08, 6.247], ["Pt", 4.523, 3.975, 5.167], ["Pt", 2.261, 2.487, 7.744], ["Pt", 2.32, 2.615, 5.174], ["Pt", 4.465, 1.814, 6.563], ["Pt", 0.0, 5.463, 7.744], ["Pt", 0.059, 3.173, 8.918], ["Pt", -0.059, 5.335, 5.174], ["Pt", 4.582, 6.136, 6.563], ["Pt", 2.203, 4.777, 8.918]], "their_moments_muB": [0.24, 0.24, 0.24, 0.2, 0.2, 0.26, 0.26, 0.2, 0.26, 0.26, 0.26, 0.26]}, "notes_on_the_results": {"doubts": ["Its moments gain only 14 meV, on few k-points, and weren't checked on denser ones, which removed some such gains in other wires."]}, "run_times": ["PBEsol relaxation of a bulk crystal, in VASP, 2 runs (1 atoms): 8 to 11 s each on 16 vCPUs (AMD EPYC).", "PBEsol bands of a bulk crystal, in VASP (1 atoms): 111 s on 16 vCPUs (AMD EPYC).", "r²SCAN relaxation of a bulk crystal, in VASP, 2 runs (1 atoms): 14 to 28 s each on 16 vCPUs (AMD EPYC).", "r²SCAN bands of a bulk crystal, in VASP (1 atoms): 319 s on 16 vCPUs (AMD EPYC).", "RPBE relaxation of a bulk crystal, in VASP, 2 runs (1 atoms): 6 to 22 s each on 16 vCPUs (AMD EPYC).", "RPBE bands of a bulk crystal, in VASP (1 atoms): 39 s on 16 vCPUs (AMD EPYC).", "PBEsol bands with spin–orbit coupling of a bulk crystal, in VASP (1 atoms): 564 s on 16 vCPUs (AMD EPYC).", "PBEsol relaxation of a wire, in VASP, 4 runs (12 atoms): 19 to 786 s each on 32 vCPUs (AMD EPYC, Intel Xeon).", "PBEsol single point of a wire, in VASP, 5 runs (12 atoms): 79 to 151 s each on 32 vCPUs (AMD EPYC, Intel Xeon).", "PBEsol bands of a wire, in VASP (12 atoms): 418 s on 32 vCPUs (AMD EPYC).", "PBEsol single point of a bulk crystal, in VASP (1 atoms): 16 s on 16 vCPUs (AMD EPYC).", "r²SCAN bands of a wire, in VASP (12 atoms): 1,327 s on 32 vCPUs (AMD EPYC).", "r²SCAN single point of a wire, in VASP (12 atoms): 267 s on 32 vCPUs (Intel Xeon).", "r²SCAN single point of a bulk crystal, in VASP (1 atoms): 33 s on 16 vCPUs (Intel Xeon).", "RPBE bands of a wire, in VASP (12 atoms): 537 s on 32 vCPUs (AMD EPYC).", "RPBE single point of a wire, in VASP (12 atoms): 132 s on 32 vCPUs (Intel Xeon).", "RPBE single point of a bulk crystal, in VASP (1 atoms): 31 s on 16 vCPUs (AMD EPYC)."]}